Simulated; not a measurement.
{"formula": "TlCuMn2Cl8", "space_group": "P-3", "property": "effective masses", "method": {"name": "r²SCAN+U+rVV10 without spin–orbit coupling or phonons, as the bare bands' conductivity masses, averaged over each edge's carriers at 300 K", "program": "The DFT code and BoltzTraP2 26.3.1", "known_error": "We have no test on magnets, whose masses depend strongly on the functional and the U."}, "notes": ["A carrier's mass is the harmonic mean over directions.", "The distance to the next band is the least at one k-point, among the states within 0.1 eV of the edge.", "A density-of-states mass is that of one band with both spins which would hold as many carriers.", "The moments are held in their order, which a real crystal may have lost at 300 K. Another order, even of nearly the same energy, can halve or double a heavy mass.", "These masses can depend strongly on the U, and with the same U two codes differed by a quarter in one of our tests. Real carriers in such a crystal may hop as small polarons, which are left out.", "Coordinates of k are in the reciprocal axes of the conventional cell.", "The remaining notes are on the crystal's structure and ground state.", "r²SCAN binds monovalent Cu in halides too weakly against divalent Cu and the metal, by 0.3 to 0.5 eV for each Cu atom in our tests against measurement. So it makes the real CuCl, CuBr and CuI unstable, and halides with less Cu too stable.", "r²SCAN+U+rVV10 can choose the wrong magnetic order, or give one to a crystal that really has none."], "caution": "Some of these results are doubtful; see the notes after them.", "structure": {"cell": {"a": 6.21, "c": 8.587}, "sites": [["Tl", "1a", 0, 0, 0], ["Cu", "1b", 0, 0, 0.5], ["Mn", "2d", "1/3", "2/3", 0.2687], ["Cl", "2d", "1/3", "2/3", 0.0027], ["Cl", "6g", -0.0259, 0.2931, 0.3382]], "relaxed_in": "r²SCAN+U+rVV10 (U = 1.7 eV on Mn)", "starting_structure": "a calculated one from the Alexandria database"}, "values": {"electron_mass_mₑ": 1.5, "electron_masses_by_direction_mₑ": {"in the ab plane": 2.0, "along c": 0.97}, "electron_density_of_states_mass_mₑ": 2.9, "effective_density_of_conduction_states_at_300_K_per_cm3": 1.3e+20, "conduction_bottom_at": "near k = (0.13, 0.3, 0.38)", "distance_to_the_next_conduction_band_of_its_spin_eV": 0.05, "distance_to_the_conduction_bottom_of_the_other_spin_eV": 3.85, "hole_mass_mₑ": 3.0, "hole_masses_by_direction_mₑ": {"in the ab plane": 2.3, "along c": 6.9}, "hole_density_of_states_mass_mₑ": 2.6, "effective_density_of_valence_states_at_300_K_per_cm3": 1.1e+20, "valence_top_at": "near k = (0.67, −0.33, 0.4)", "distance_to_the_next_valence_band_of_its_spin_eV": 0.07, "distance_to_the_valence_top_of_the_other_spin_eV": 0.51}, "ground_state": {"method": "r²SCAN+U+rVV10", "program": "dft", "energy_above_hull_meV_per_atom": 110, "magnetic_order": "ferrimagnetic"}, "notes_on_the_results": {"notes": ["HSE06 puts the valence top at Γ, so the holes' masses may differ from these.", "The gap of these bands, 0.23 eV, is well under HSE06's, 0.77, but HSE06 can overstate the gaps of such compounds, so either may be the nearer.", "The real crystal may be a metal, without these band edges.", "The remaining notes are on the crystal's structure and ground state.", "The crystal has moments on Cu, which has no U, and in our tests on such compounds so narrow a gap in r²SCAN+U+rVV10 was typically a seventh of HSE06's."]}, "run_times": {"this_property": ["r²SCAN+U+rVV10 single point with band energies, 6 runs (12 atoms, 144 k-points, spin-polarised): from 11 s (bands at 38 k-points) to 61 s (bands at 320 k-points) on 16 vCPUs (Intel Xeon), summing to 3.6 min.", "BoltzTraP2, band interpolation and Boltzmann transport (12 atoms, 7 bands, 529 irreducible k-points): 5 s on 4 vCPUs (Intel Xeon).", "Together these used 58 vCPU-minutes."]}}